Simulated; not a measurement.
{"formula": "Cu2GaBS4", "space_group": "I-4", "property": "point defect", "of": {"defect": "Mg on Cu's site", "site": ["Cu", "2c", 0, 0.5, 0.25]}, "method": {"name": "r²SCAN supercell at one k-point, searched from several starting structures in PBEsol, corrected for its size, and set against HSE06's band edges", "program": "VASP 6.6.1, with our DFT code for the band edges and the permittivity, and pydefect 0.10.1 for the correction", "known_error": "Twenty donors' levels were 0.15 eV from measured ones on average, but the seven deeper than 0.1 eV were 0.4 off and the worst 1.4; formation energies were 0.5 eV off for Schottky and Frenkel pairs, nearly all in halides, and a like calculation of neutral oxygen vacancies was 0.8 eV off."}, "notes": ["Charges from +1 to −1 were calculated, in a supercell of 48 atoms whose images lie 9.5 Å apart. There, at one mean-value k-point, away from Γ, VASP relaxed eleven defect structures with PBEsol, and then, with r²SCAN, the best at each charge that the defect held. A relaxation stops, often at its first step in the second functional, once it is predicted to gain under 4 meV more in the first or 8 meV in the second, and that gain is counted. One that runs out of steps may have up to 50 meV left. The size correction (after Kumagai and Oba) uses a static permittivity of 9.4 to 9.7 by axis. Of two sites it is on the one that is lowest at a charge of +1, by 0.20 eV in PBEsol. Its other charges were started only there, and on another site its levels may differ.", "This Mg has its usual valence at a charge of +1, so at −1 the last electrons may be trapped on the host's atoms beside it, or lie in its own 3s shell. Only the nearest neighbours are listed, so longer bonds may be left out. HSE06 often makes so wide a gap too narrow, by a few tenths of an eV or, in the widest, by over 2 eV, so levels may lie further from one edge or both than is given, and one just inside the true gap may be missed. The edges' error also passes into the formation energies of charged states, and of those with a shallow or localised carrier.", "The remaining notes are on the crystal's structure and ground state.", "r²SCAN puts Cu's and Ag's filled d levels too high, so such a compound's gap is typically 0.6 to 1.1 eV too narrow, and can close."], "values": {"host_band_gap_eV": 3.08, "stable_charges": [1, -1], "transition_levels": [{"charges": "+1/-1", "above_valence_band_eV": 2.35, "below_conduction_band_eV": 0.73}], "formation_energy_with_fermi_level_at_valence_band_top_eV": {"+1": 0.02, "-1": 4.71}, "formation_energy_with_fermi_level_in_mid_gap_eV": 1.56, "growth_for_these_energies": {"favours_the_defect": "most", "chemical_potentials_from_elements_at_0_K_eV": {"Mg": -2.77, "Cu": -0.24}, "in_equilibrium_with": ["the phases into which the crystal would decompose, in its place", "solid CuBS₂ from the Materials Project", "solid BS from our own calculations", "solid MgS from the Materials Project"]}}, "structure": {"cell": {"a": 5.138, "c": 9.851}, "sites": [["Cu", "2a", 0, 0, 0], ["Cu", "2c", 0, 0.5, 0.25], ["Ga", "2b", 0, 0, 0.5], ["B", "2d", 0, 0.5, 0.75], ["S", "8g", 0.2185, 0.2778, 0.8627]], "relaxed_in": "r²SCAN", "starting_structure": "a calculated one from the Open Quantum Materials Database"}, "ground_state": {"method": "r²SCAN", "program": "our DFT code", "energy_above_hull_meV_per_atom": 9, "magnetic_order": "none"}, "notes_on_the_results": {"notes": ["Aligned by the mean electrostatic potential, HSE06's valence-band top lies 0.71 eV below r²SCAN's, and its conduction-band bottom 0.16 eV above r²SCAN's, whose gap is 2.20 eV with the supercell's settings. Unless it is said below, a deep level stays put while those edges move, so its depth changes by that edge's shift.", "The level (+1/−1) takes more than one electron at once (negative U), and there the charge 0 lies 0.16 eV higher with its electron self-trapped (and its self-interaction taken out).", "At a charge of +1, it has 4 S at 2.43 Å, where Cu had 4 S at 2.32 Å. At a charge of −1, it has 4 S at 2.41 to 2.48 Å and 1 Ga at 2.60 Å, where Cu had 4 S at 2.32 Å, and one Ga atom has moved 1.0 Å towards the defect's site.", "These energies put the crystal 9 meV per atom above its competing phases of other formulas, which is within the functional's error, so it is taken as level with them, which narrows the chemical potentials' range or fixes them.", "The following capture's numbers are only for information, and aren't settled, since one of its two states is never stable. At a charge of 0 the defect can capture a hole from the valence-band top, which frees 2.50 eV. The atoms then move, by 8.7 amu^½ Å in mass-weighted distance, and give 1.11 eV to phonons, so the emission peaks at 1.39 eV. By the forces that set off that motion, the phonons' mean energy is 21 meV, and so the Huang–Rhys factor is 54. That makes the band 0.36 eV wide at half its height in the cold, and 0.58 eV at 300 K. The two states' parabolas cross 0.44 eV up, which is the classical barrier to capture without light. Any error in HSE06's gap passes into these energies. This capture is at the level (+1/0), 2.50 eV above the valence-band top and 0.57 eV below the conduction-band bottom. That isn't among the levels above, since the state at a charge of 0 misses being stable by 0.16 eV where it comes nearest. In that state the electron traps itself. 25% of its orbital is on one Ga, with 24% in all on two Cu and 23% in all on three S nearby. The Ga's 4 bonds to S, of 2.26 to 2.31 Å, lengthen by between 0.03 and 0.77 Å. The Ga moves 0.95 Å relative to those neighbours. Of the atoms that hold it, one Cu and one Ga close from 3.50 to 2.55 Å.", "With the Fermi level at the valence-band top, the formation energy is 2.53 eV at a charge of 0. By these runs that charge is never stable."]}, "run_times": {"this_property": ["Our DFT code, r²SCAN single point (8 atoms, 75 k-points): 9 s on 4 vCPUs (AMD EPYC).", "Our DFT code, HSE06 single point with band energies (8 atoms, 75 k-points, bands at 5 k-points): 46 s on 16 vCPUs (AMD EPYC).", "Our DFT code, r²SCAN single point with band energies (8 atoms, 128 k-points, bands at 4 k-points): 9 s on 4 vCPUs (AMD EPYC).", "Our DFT code, r²SCAN DFPT Γ-point phonons, permittivity and Born charges with their ground state (8 atoms, 128 k-points, further k-points of its own for the field's response): 21 s on 16 vCPUs (AMD EPYC).", "pydefect, finite-size charge corrections, 17 runs: 2 to 3 s each on 4 vCPUs (AMD EPYC), summing to 39 s.", "Its runs, timed or not, include those on the perfect crystal, and any on an element, but not those behind its hull of competing phases."]}}